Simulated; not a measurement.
{"material": "amorphous SiO₂/largely crystalline HfO₂ with an oxide layer of 50% Ag and 50% Y, at 10.9×10¹⁴ cations/cm²", "family": "thinner and thicker dipole layers between amorphous silica and largely crystalline hafnia", "design": {"dopant": "Ag", "codopant": "Y", "share": 50, "cations": 12}, "added_cations_1e14_per_cm2": {"Ag": 5.44, "Y": 5.44}, "method": "Learned potentials made this structure. NEP89 quenched the two films, and PET-MAD relaxed them, and then, with every mass set to 25 u, melted the middle of the stack at 5000 K, held it at 3200 K for 4.5 ps, cooled it to 1400 K in 9 ps and then to 100 K, and relaxed it. r²SCAN at 500 eV (PAW, Γ point, dipole correction) then relaxed it for up to 12 steps, towards 0.12 eV/Å. Atoms tagged 0 stayed where the potentials put them, and those tagged 2 moved as one body. The undoped stacks' and crystalline oxides' values were calculated beforehand in the DFT code, with the same PAW files. A threshold shift is the vacuum step of a blank, which is the same stack with a layer of HfO₂, less this stack's. The blank's layer has as many cations as this one. What HSE06 adds to the blank is taken from a blank with eight. No cell was tested for whether bonds still join the silica to the hafnia.", "check_against_measurements": "At this dose the method failed its check. With La, Al and Y, mean shifts from the blank were 0.37 V off, where predicting no shift gives 0.29, though the three came out in the measured order. From the stack with no layer, which wasn't the check's zero, they were 0.20 V off. The measured values were interpolated or scaled from other doses, and the other elements and quantities are unchecked at this one. No measured shift was compared for Ag. Measured with Y alone, in other stacks: −0.14 V for 0.1 nm of its oxide, and −0.22 V for 0.7 nm (Zheng et al., IEEE Transactions on Electron Devices, 2022).", "limits": "There is no silicon channel, gate metal or fixed charge, and the layer was put at the interface by hand. The potentials have no explicit long-range electrostatics. PET-MAD's energies favour large dipoles more than r²SCAN's do, so it probably exaggerates differences between layers. The slab's free faces can set its gap. The melt's height is fixed by an assumed volume for each oxide, which the added thickness mostly repeats.", "note": "This is one small glass. Its step scatters from glass to glass by 0.6 to 1.2 V, depending on the layer, so only the mean of many is a prediction. A state's shares are as the DFT code divides it among the atoms, and another division would give other shares.", "zero_of_the_shifts": "The blank only adds HfO₂ to HfO₂, which should shift nothing, yet its vacuum step lies 0.41 ± 0.05 V from that of the stack with no layer, for an unknown cause. So the zero of these shifts is unsure by about that much, and those from the blank were mostly more negative than the measured ones.", "threshold_shift_of_all_cells_V": {"mean": -1.019, "standard_error": 0.088, "cells": 117, "mean_from_the_stack_with_no_layer": -0.579}, "r2SCAN": {"vacuum_step_hafnia_less_silica_eV": -0.65, "slab_gap_eV": 2.662, "highest_filled_state_shares": {"Si": 0.01, "O": 0.57, "Hf": 0.01, "Ag": 0.39, "Y": 0.02}, "lowest_empty_state_shares": {"Si": 0.03, "O": 0.45, "Hf": 0.04, "Ag": 0.45, "Y": 0.04}, "threshold_shift_V": -0.933, "largest_force_left_eV_per_angstrom": 0.228, "dopants": {"Ag": {"effective_coordination_number": 2.81, "oxygen_bond_angstrom": 2.272, "share_of_its_oxygens_on_Si": 0.36, "share_of_its_oxygens_on_Hf": 0.5}, "Y": {"effective_coordination_number": 4.91, "oxygen_bond_angstrom": 2.252, "share_of_its_oxygens_on_Si": 0.42, "share_of_its_oxygens_on_Hf": 0.54}}, "Si_O_Si_bridges": 43, "oxygens_on_one_Si": 10, "O_O_bonds": 0}, "structure_from_the_learned_potentials": {"cell_angstrom": [10.5, 10.5, 30.0], "elements": "Si Si O O O O O Si O O Si O O O Si O O O Si O O Si Si O O O O Si O O O O Si O Si O Si O Si O O O O O Si O Si Si Si O O Si Si O O O O O O Si O O O O O Si O Si Si O Si O O O O Hf O Hf Hf Hf O O O O O O Hf Hf Hf O O O Hf Hf Hf O O O O O Hf O O O O Hf Hf O O Hf O Hf O O O Hf Hf O O O Hf Hf O O Hf O Hf Hf O Hf O Hf O O O O O O O O O O O O O O Ag O Y Y O O Ag Ag Y O Y Ag O Y O O O O Ag O Ag Y", "tags": "000111010100000011001001000110110001111011011111100000000101101100010110222122122112112112122112112122221111222212121212121111222122111111112222111111111111111111111111", "positions_angstrom": [[7.484, 8.54, 6.296], [7.099, 0.85, 6.284], [1.597, 6.34, 5.953], [5.744, 8.301, 12.726], [5.157, 4.803, 12.233], [9.251, 9.828, 12.098], [4.735, 9.194, 8.962], [2.132, 9.2, 11.726], [6.748, 2.186, 5.418], [0.279, 5.484, 12.925], [2.865, 2.581, 6.42], [6.34, 3.605, 7.528], [8.898, 7.745, 6.342], [1.711, 3.65, 5.984], [1.023, 4.974, 6.595], [5.766, 0.5, 7.184], [2.876, 5.87, 12.43], [7.601, 4.922, 12.422], [5.43, 6.338, 6.059], [4.28, 2.982, 5.78], [6.457, 2.642, 11.268], [6.027, 9.98, 8.434], [9.657, 0.68, 8.114], [7.686, 8.847, 16.724], [5.428, 6.012, 7.674], [2.886, 7.628, 7.91], [1.308, 4.886, 8.197], [3.582, 4.459, 11.948], [1.191, 6.382, 10.534], [9.919, 5.189, 6.403], [6.499, 0.359, 9.752], [8.747, 7.336, 13.957], [6.574, 5.019, 8.311], [10.076, 2.051, 8.909], [5.82, 3.424, 5.987], [1.648, 2.574, 10.273], [5.658, 1.293, 10.83], [3.035, 3.288, 12.888], [1.323, 6.377, 12.164], [6.456, 7.503, 5.629], [4.195, 1.612, 10.198], [10.127, 4.415, 10.031], [7.07, 8.876, 7.844], [1.275, 8.019, 12.508], [6.524, 4.292, 11.446], [6.516, 4.853, 9.904], [8.643, 7.52, 17.021], [4.931, 9.645, 13.127], [10.056, 0.22, 11.056], [3.097, 2.569, 8.02], [2.08, 8.963, 5.824], [1.762, 10.338, 6.654], [2.645, 7.499, 6.305], [8.332, 1.097, 7.304], [2.472, 10.2, 8.098], [7.482, 9.965, 5.484], [10.321, 6.966, 8.354], [2.649, 8.651, 10.312], [4.007, 6.961, 5.616], [0.445, 5.689, 9.319], [1.136, 10.427, 11.423], [2.395, 1.121, 5.9], [9.63, 10.25, 9.492], [3.576, 4.147, 10.326], [0.201, 0.15, 6.984], [9.241, 6.435, 7.232], [7.943, 5.784, 7.924], [0.055, 2.84, 10.189], [3.154, 8.936, 8.832], [9.89, 1.857, 11.334], [3.118, 2.73, 9.644], [5.884, 4.93, 5.331], [5.534, 4.243, 22.652], [5.536, 7.744, 22.646], [8.062, 0.75, 22.846], [1.631, 7.937, 16.576], [8.059, 7.748, 22.843], [4.278, 0.743, 24.229], [5.546, 7.885, 20.459], [9.527, 4.246, 24.241], [2.808, 7.74, 22.836], [4.297, 9.814, 20.451], [6.3, 6.017, 20.891], [0.287, 0.756, 22.648], [9.44, 9.67, 20.234], [9.65, 2.47, 20.314], [4.279, 4.241, 24.235], [5.615, 4.135, 20.42], [2.708, 9.317, 19.425], [5.568, 2.495, 24.609], [3.782, 4.528, 19.624], [0.283, 4.243, 22.658], [9.528, 7.746, 24.23], [9.18, 1.735, 16.145], [0.036, 4.284, 20.594], [3.128, 2.489, 24.664], [9.132, 0.659, 17.89], [2.966, 6.326, 17.255], [0.319, 9.498, 24.592], [3.668, 7.438, 19.914], [1.696, 9.494, 23.125], [0.286, 7.742, 22.648], [2.812, 0.746, 22.839], [3.129, 9.491, 24.65], [6.762, 2.511, 21.062], [0.193, 0.765, 20.537], [5.693, 0.792, 20.519], [7.32, 2.191, 15.945], [8.378, 6.001, 24.663], [9.531, 0.747, 24.233], [5.538, 0.753, 22.65], [1.692, 2.493, 23.138], [1.465, 9.477, 15.337], [5.567, 9.494, 24.597], [3.258, 9.071, 17.471], [6.944, 5.996, 23.135], [2.659, 2.649, 19.257], [8.059, 4.247, 22.855], [1.535, 2.532, 21.052], [3.129, 5.996, 24.661], [10.311, 7.689, 20.367], [6.946, 9.498, 23.133], [6.319, 3.934, 18.612], [5.188, 6.979, 15.263], [7.918, 9.7, 18.731], [4.343, 2.23, 20.24], [4.276, 7.741, 24.225], [1.691, 5.991, 23.137], [8.38, 9.497, 24.661], [2.509, 5.96, 19.16], [0.318, 5.998, 24.609], [6.944, 2.497, 23.14], [6.85, 9.514, 20.933], [8.194, 6.115, 16.407], [9.292, 0.466, 14.719], [1.371, 9.366, 21.004], [6.151, 8.353, 18.656], [10.109, 7.803, 16.316], [6.404, 0.639, 18.638], [1.204, 7.769, 18.803], [8.38, 2.496, 24.669], [5.567, 5.995, 24.601], [0.32, 2.493, 24.612], [2.808, 4.242, 22.852], [3.37, 9.621, 12.657], [1.414, 6.03, 20.961], [1.309, 3.108, 14.17], [1.718, 0.7, 19.182], [9.982, 5.64, 14.965], [6.801, 6.576, 13.732], [3.365, 2.163, 17.485], [10.188, 3.393, 15.551], [7.197, 1.339, 13.814], [4.268, 1.901, 14.35], [5.354, 8.674, 16.565], [1.542, 6.52, 15.158], [3.58, 5.538, 15.267], [7.463, 8.834, 11.462], [5.057, 10.069, 14.686], [10.065, 9.072, 14.13], [5.568, 0.439, 12.233], [8.924, 7.791, 18.639], [4.708, 3.792, 15.483], [1.253, 4.235, 18.946], [2.38, 0.73, 16.202], [9.42, 5.904, 20.481], [8.098, 2.699, 18.86], [5.53, 2.666, 17.083]]}, "structure_after_r2SCAN": {"cell_angstrom": [10.5, 10.5, 30.0], "elements": "Si Si O O O O O Si O O Si O O O Si O O O Si O O Si Si O O O O Si O O O O Si O Si O Si O Si O O O O O Si O Si Si Si O O Si Si O O O O O O Si O O O O O Si O Si Si O Si O O O O Hf O Hf Hf Hf O O O O O O Hf Hf Hf O O O Hf Hf Hf O O O O O Hf O O O O Hf Hf O O Hf O Hf O O O Hf Hf O O O Hf Hf O O Hf O Hf Hf O Hf O Hf O O O O O O O O O O O O O O Ag O Y Y O O Ag Ag Y O Y Ag O Y O O O O Ag O Ag Y", "tags": "000111010100000011001001000110110001111011011111100000000101101100010110222122122112112112122112112122221111222212121212121111222122111111112222111111111111111111111111", "positions_angstrom": [[7.484, 8.54, 6.296], [7.099, 0.85, 6.284], [1.597, 6.34, 5.953], [5.632, 8.251, 12.607], [5.186, 4.858, 12.144], [8.76, 10.095, 11.984], [4.735, 9.194, 8.962], [1.95, 9.174, 11.704], [6.748, 2.186, 5.418], [0.257, 5.245, 12.509], [2.865, 2.581, 6.42], [6.34, 3.605, 7.528], [8.898, 7.745, 6.342], [1.711, 3.65, 5.984], [1.023, 4.974, 6.595], [5.766, 0.5, 7.184], [2.892, 5.91, 12.377], [7.622, 4.74, 12.523], [5.43, 6.338, 6.059], [4.28, 2.982, 5.78], [6.412, 2.609, 11.243], [6.027, 9.98, 8.434], [9.657, 0.68, 8.114], [7.314, 8.866, 16.227], [5.428, 6.012, 7.674], [2.886, 7.628, 7.91], [1.308, 4.886, 8.197], [3.608, 4.517, 11.842], [1.343, 6.344, 10.407], [9.919, 5.189, 6.403], [6.502, 0.403, 9.692], [8.511, 7.319, 13.338], [6.574, 5.019, 8.311], [10.076, 2.051, 8.909], [5.82, 3.424, 5.987], [1.633, 2.626, 10.267], [5.625, 1.272, 10.768], [2.989, 3.384, 12.773], [1.322, 6.308, 12.037], [6.456, 7.503, 5.629], [4.155, 1.622, 10.172], [10.075, 4.446, 9.955], [7.07, 8.876, 7.844], [1.124, 7.916, 12.372], [6.569, 4.234, 11.446], [6.597, 4.836, 9.911], [8.254, 7.531, 16.449], [4.816, 9.584, 12.953], [9.828, 0.3, 11.05], [3.097, 2.569, 8.02], [2.08, 8.963, 5.824], [1.762, 10.338, 6.654], [2.645, 7.499, 6.305], [8.332, 1.097, 7.304], [2.472, 10.2, 8.098], [7.482, 9.965, 5.484], [10.321, 6.966, 8.354], [2.502, 8.751, 10.263], [4.007, 6.961, 5.616], [0.444, 5.694, 9.288], [0.82, 10.325, 11.595], [2.395, 1.121, 5.9], [9.581, 10.263, 9.48], [3.609, 4.186, 10.235], [0.201, 0.15, 6.984], [9.241, 6.435, 7.232], [7.943, 5.784, 7.924], [0.037, 2.887, 10.167], [3.154, 8.936, 8.832], [9.844, 1.945, 11.319], [3.105, 2.753, 9.626], [5.884, 4.93, 5.331], [4.971, 4.229, 22.054], [4.973, 7.729, 22.047], [7.499, 0.736, 22.248], [1.268, 7.8, 16.073], [7.496, 7.734, 22.245], [3.714, 0.729, 23.631], [5.026, 7.847, 19.924], [8.964, 4.232, 23.643], [2.244, 7.726, 22.238], [3.815, 9.788, 19.871], [5.798, 5.993, 20.337], [-0.276, 0.742, 22.05], [8.9, 9.492, 19.855], [9.085, 2.496, 19.734], [3.716, 4.227, 23.636], [5.082, 4.144, 19.849], [2.211, 9.289, 18.879], [5.004, 2.481, 24.011], [3.191, 4.457, 19.276], [-0.28, 4.229, 22.06], [8.965, 7.732, 23.632], [8.996, 1.733, 16.035], [-0.455, 4.246, 20.007], [2.565, 2.475, 24.066], [8.979, 0.568, 17.822], [2.61, 6.258, 16.812], [-0.244, 9.484, 23.994], [3.17, 7.404, 19.406], [1.133, 9.48, 22.527], [-0.278, 7.728, 22.049], [2.248, 0.732, 22.24], [2.566, 9.477, 24.052], [6.188, 2.502, 20.466], [-0.404, 0.701, 19.763], [5.212, 0.758, 19.916], [7.141, 2.15, 15.882], [7.815, 5.987, 24.064], [8.968, 0.733, 23.634], [4.975, 0.739, 22.052], [1.129, 2.479, 22.54], [1.207, 9.333, 14.823], [5.004, 9.48, 23.998], [2.841, 9.019, 16.972], [6.381, 5.982, 22.536], [2.122, 2.619, 18.602], [7.496, 4.232, 22.257], [1.01, 2.483, 20.407], [2.566, 5.982, 24.062], [9.834, 7.605, 19.834], [6.383, 9.484, 22.535], [5.767, 4.098, 18.023], [4.735, 6.903, 14.94], [7.484, 9.58, 18.323], [3.973, 2.137, 19.196], [3.713, 7.727, 23.626], [1.128, 5.976, 22.539], [7.817, 9.483, 24.063], [2.025, 5.92, 18.661], [-0.245, 5.984, 24.01], [6.38, 2.483, 22.542], [6.343, 9.493, 20.354], [7.714, 6.203, 15.7], [9.17, 0.434, 14.668], [0.848, 9.374, 20.394], [5.783, 8.213, 18.167], [9.736, 7.773, 15.788], [6.036, 0.528, 18.09], [0.757, 7.711, 18.241], [7.817, 2.482, 24.07], [5.004, 5.981, 24.003], [-0.244, 2.479, 24.013], [2.245, 4.228, 22.254], [3.227, 9.593, 12.568], [0.874, 6.03, 20.395], [1.124, 2.951, 13.916], [1.259, 0.666, 18.542], [9.619, 5.458, 14.324], [6.521, 6.458, 13.694], [2.732, 2.312, 16.742], [9.913, 3.353, 15.232], [7.113, 1.153, 13.732], [4.151, 1.838, 14.028], [4.926, 8.611, 16.186], [1.164, 6.326, 14.727], [3.27, 5.324, 14.93], [7.573, 8.278, 11.332], [4.901, 10.09, 14.495], [9.765, 9.084, 13.761], [5.469, 0.364, 12.098], [8.519, 7.696, 18.071], [4.662, 3.742, 15.119], [0.75, 4.233, 18.341], [1.966, 0.676, 15.586], [8.896, 5.843, 19.925], [7.712, 3.342, 18.398], [5.132, 2.471, 16.756]]}, "run_times": ["melt and quench of 2 cells with the learned potential PET-MAD, 64 runs (168 atoms): 2,908 to 5,626 s each on 4 vCPUs (AMD EPYC, Intel Xeon).", "r²SCAN relaxation, 120 runs (168 atoms): 112 to 866 s each on 16 vCPUs (AMD EPYC, Intel Xeon).", "HSE06 single point, 4 runs (168 atoms): 666 to 1,757 s each on 16 vCPUs (AMD EPYC, Intel Xeon)."]}